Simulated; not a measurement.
{"formula": "Li2Nb(PO4)2", "space_group": "Pnnm", "property": "relaxed structure and formation energy", "method": {"name": "r²SCAN", "program": "dft", "known_error": "On oxides and halides in our tests, it missed measured formation enthalpies by 0.07 eV per atom and volumes by 1% on average. Its competing phases and elements may have used any of our builds. Put on one zero, their energies agreed within 0.13 meV per atom in nine of ten, but about one magnetic run in fifty ended in another state."}, "notes": ["A learned potential took the relaxation's first steps, and DFT finished it. No distortion of lower symmetry was looked for, except any that an order of spins or orbitals brings, so the crystal may be unstable against one.", "The hull is built from a list of measured and predicted phases of these elements, in the same method. Most of those were relaxed by a learned potential and then loosely by DFT, which in a few left the potential's cell as it was.", "In our tests the cohesive energies of 22 transition metals missed by 0.4 eV per atom on average, and a compound carries its elements' errors in proportion.", "A label such as O1 counts that element's sites, in the structure's order.", "The formation energy is relative to bcc Li, bcc Nb, black P (measured enthalpies usually start from red P or else from white P, which lies higher) and O₂ molecules.", "Its gap is called direct or indirect in the zone of the magnetic cell, which is twice as large as the crystal's primitive cell and folds its bands.", "r²SCAN can choose the wrong magnetic order, or give one to a crystal that really has none."], "caution": "Some of these results are doubtful; see the notes after them.", "values": {"formation_energy_eV_per_atom": -2.551, "energy_above_hull_meV_per_atom": 46, "cohesive_energy_eV_per_atom": 5.56, "band_gap_eV": 0.84, "gap_is_direct": false, "least_direct_gap_eV": 0.89, "density_g_per_cm3": 3.0, "volume_Å3_per_atom": 12.61, "magnetic_order": "antiferromagnetic", "kind_of_order_is_decided_in_this_method": true, "net_moment_μB_per_formula_unit": 0.0, "dimensions_of_bonding": 3, "is_polar": false, "nearest_neighbours_Å": {"P–O": 1.49, "Li–O": 1.8, "Nb–O": 2.0}, "neighbours": {"Li": "4 O (1 at 1.80, 1 at 1.90 and 2 at 1.97 Å) [LiO₄, with angles of 86, 93, 106 and 131°]", "Nb": "6 O (2 at 2.00 and 4 at 2.10 Å) [NbO₆ octahedron, angles 80 to 100°]", "P": "4 O (1 at 1.49, 2 at 1.55 and 1 at 1.57 Å)", "O1": "1 P at 1.49 Å and 2 Li at 1.80 and 1.90 Å", "O2": "1 P at 1.57 Å and 1 Nb at 2.00 Å (P–O–Nb 141°)", "O3": "1 P at 1.55 Å, 1 Li at 1.97 Å and 1 Nb at 2.10 Å"}, "shortest_distances_of_other_pairs_Å": {"Li–Li": 2.54, "Li–Nb": 2.94}, "lowest_mixture_of_other_formulas": [{"formula": "NbO(PO4)", "space_group": "P2_1/c", "share_of_atoms": 0.538, "formation_energy_eV_per_atom": -2.694, "structure_is_from": "the Materials Project"}, {"formula": "Li3PO4", "space_group": "Pmn2_1", "share_of_atoms": 0.246, "formation_energy_eV_per_atom": -2.588, "structure_is_from": "the Materials Project"}, {"formula": "Li4P2O7", "space_group": "P2_1/c", "share_of_atoms": 0.2, "formation_energy_eV_per_atom": -2.542, "structure_is_from": "the Materials Project"}, {"formula": "P", "share_of_atoms": 0.015}], "energy_above_that_mixture_meV_per_atom": 46}, "structure": {"cell": {"a": 7.88, "b": 7.99, "c": 5.209}, "sites": [["Li", "4g", 0.076, 0.3597, 0], ["Nb", "2a", 0, 0, 0], ["P", "4g", 0.296, 0.6965, 0], ["O", "4g", 0.1551, 0.5716, 0], ["O", "4g", 0.2213, 0.8782, 0], ["O", "8h", 0.0917, 0.1802, 0.2579]], "relaxed_in": "r²SCAN", "before_relaxation": {"source": "a calculated one from the Alexandria database", "space_group": "Pnnm", "cell": {"a": 7.985, "b": 8.099, "c": 5.267}, "sites": [["Li", "4g", 0.0768, 0.3577, 0], ["Nb", "2a", 0, 0, 0], ["P", "4g", 0.2945, 0.6946, 0], ["O", "4g", 0.1541, 0.5711, 0], ["O", "4g", 0.2216, 0.8757, 0], ["O", "8h", 0.093, 0.1776, 0.2589]]}}, "notes_on_the_results": {"notes": ["Through its 4 O, Li shares edges with 1 Li and 1 Nb, and corners with 4 P. Through its 6 O, Nb shares edges with 2 Li, and corners with 6 P. Through its 4 O, P shares corners with 4 Li and 3 Nb.", "Another structure of this formula, one from the Materials Project in space group P2_1/c, lies 3 meV per atom above the crystal, which counts as a tie, and its volume is about 4% smaller.", "Without a U, the gap in r²SCAN of a compound with moments on an open d shell can be several times too narrow."]}, "run_times": {"relaxation_and_ground_state": ["The learned potential PET-MAD, first guess at the structure, which DFT may not use (26 atoms): 14 s on 4 vCPUs (AMD EPYC).", "r²SCAN single point, 4 runs (26 atoms): from 15 s (24 k-points, spin-polarised) to 24 s (48 k-points, spin-polarised, light settings) on 4 vCPUs (Intel Xeon), summing to 79 s.", "r²SCAN single point, 6 runs (spin-polarised): from 11 s (26 atoms, 48 k-points, light settings) to 68 s (52 atoms, 64 k-points) on 16 vCPUs (Intel Xeon), summing to 3.2 min.", "r²SCAN relaxation (26 atoms, 54 k-points, spin-polarised, 9 steps): 26 s on 16 vCPUs (Intel Xeon).", "r²SCAN single point with band energies, 2 runs (52 atoms, 64 k-points, spin-polarised): 88 s (bands at 25 k-points) and 3.1 min (bands at 72 k-points) on 16 vCPUs (Intel Xeon).", "Together these used 2.3 vCPU-hours."]}}